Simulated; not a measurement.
{"formula": "MnSb3", "space_group": "Im-3", "property": "relaxed structure and formation energy", "method": {"name": "r²SCAN+rVV10", "program": "dft"}, "notes": ["A learned potential took the relaxation's first steps, and DFT finished it. No distortion of lower symmetry was looked for, except any that an order of spins or orbitals brings, so the crystal may be unstable against one.", "The values with spin–orbit coupling rest on a further run, with no atom moved and the spins started along c. All the others leave it out.", "The hull is built from a list of measured and predicted phases of these elements, in the same method. Most of those were relaxed by a learned potential and then loosely by DFT, which in a few left the potential's cell as it was.", "In our tests the cohesive energies of 22 transition metals missed by 0.4 eV per atom on average, and a compound carries its elements' errors in proportion.", "The states at the Fermi level are averaged over about 0.1 eV.", "Our list of phases has no other structure of this formula, so none was compared.", "r²SCAN+rVV10 can give a metal moments that are too large, or that the real one lacks, and can choose the wrong order."], "caution": "Some of these results are doubtful; see the notes after them.", "values": {"formation_energy_eV_per_atom": -0.055, "energy_above_hull_meV_per_atom": 65, "cohesive_energy_eV_per_atom": 3.02, "band_gap_eV": 0.0, "states_at_fermi_level_per_eV_per_atom": 0.41, "unenhanced_sommerfeld_coefficient_mJ_per_K2_per_mol_of_atoms": 0.97, "density_g_per_cm3": 6.41, "volume_Å3_per_atom": 27.19, "magnetic_order": "antiferromagnetic", "kind_of_order_is_decided_in_this_method": true, "net_moment_μB_per_formula_unit": 0.0, "formation_energy_with_spin_orbit_eV_per_atom": -0.054, "band_gap_with_spin_orbit_eV": 0.0, "states_at_fermi_level_with_spin_orbit_per_eV_per_atom": 0.43, "dimensions_of_bonding": 3, "is_polar": false, "nearest_neighbours_Å": {"Mn–Sb": 2.73}, "neighbours": {"Mn": "6 Sb at 2.73 Å [octahedron, angles 84 to 96°]", "Sb": "2 Mn at 2.73 Å and 2 Sb at 2.86 and 2.96 Å"}, "lowest_mixture_of_other_formulas": [{"formula": "MnSb", "space_group": "P6_3/mmc", "share_of_atoms": 0.5, "formation_energy_eV_per_atom": -0.24, "structure_is_from": "the Materials Project"}, {"formula": "Sb", "share_of_atoms": 0.5}], "energy_above_that_mixture_meV_per_atom": 65}, "structure": {"cell": {"a": 9.547}, "sites": [["Mn", "8c", 0.25, 0.25, 0.25], ["Sb", "24g", 0, 0.15, 0.345]], "relaxed_in": "r²SCAN+rVV10", "before_relaxation": {"source": "a calculated one, made by putting other elements into a structure from the Materials Project or the Crystallography Open Database and relaxing it with the learned potential PET-OMat", "space_group": "Im-3", "cell": {"a": 9.408}, "sites": [["Mn", "8c", 0.25, 0.25, 0.25], ["Sb", "24g", 0, 0.1551, 0.3383]]}}, "notes_on_the_results": {"notes": ["The formation energy is relative to antiferromagnetic δ-Mn (lower in r²SCAN+rVV10 than its usual form) and rhombohedral Sb.", "The relaxed crystal is itself among the listed phases, one built by analogy with a form of FeSb₃.", "In its magnetic order, a distortion strains the crystal by up to 0.5% and shifts atoms by up to 0.01 Å, which is averaged out in the structure that is given."], "on_the_method": {"known_error": "On compounds with a large volume per atom in our tests, it missed measured formation enthalpies by 0.06 eV per atom and volumes by 1.7% on average. Its competing phases and elements may have used any of our builds. Put on one zero, their energies agreed within 0.13 meV per atom in nine of ten, but about one magnetic run in fifty ended in another state."}}, "run_times": {"relaxation_and_ground_state": ["The learned potential PET-OMat, first guess at the structure, which DFT may not use (16 atoms): 13 s on 4 vCPUs (AMD EPYC).", "r²SCAN+rVV10 single point (16 atoms, 3×3×3 k-mesh, spin-polarised): 20 s on 4 vCPUs (Intel Xeon).", "r²SCAN+rVV10 single point, 9 runs (spin-polarised): from 10 s (16 atoms, 5×5×5 k-mesh, light settings) to 2.1 min (32 atoms, 108 k-points) on 16 vCPUs (Intel Xeon), summing to 4.8 min.", "r²SCAN+rVV10 relaxation, 4 runs (spin-polarised): from 22 s to 77 s (both of those: 16 atoms, 5×5×5 k-mesh, 6 steps) on 16 vCPUs (Intel Xeon), summing to 3.4 min.", "r²SCAN+rVV10 single point with band energies (32 atoms, 108 k-points, bands at 84 k-points, spin-polarised): 3.3 min on 16 vCPUs (Intel Xeon).", "r²SCAN+rVV10 single point with density of states (32 atoms, 3×3×3 k-mesh, 6×6×6 k-mesh for the density of states, spin-polarised): 98 s on 16 vCPUs (Intel Xeon).", "r²SCAN+rVV10+SOC single point with density of states (32 atoms, 3×3×3 k-mesh, 6×6×6 k-mesh for the density of states): 6.8 min on 16 vCPUs (Intel Xeon).", "Together these used 5.4 vCPU-hours."]}}